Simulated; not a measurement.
{"step": "HCHO* → CH2* + O*", "covered_by": "(CH3)3CN*, 5 in the cell, or 2.9 a nm²", "face": "Mo(110)", "about": "Part of a network of reactions for the thermal atomic layer deposition of Mo on itself. The slab was cut from the crystal at rev-vdW-DF2's lattice (a = 3.149 Å), and is 6.7 Å thick, with its lowest 50% of atoms held. In rev-vdW-DF2's tests of this slab with Cl, CO and an adatom, a finer k-mesh than the energies' moved an energy of adsorption by up to 0.03 eV (1.5%), a wider cell (where the site was the same) by 0.02 eV (0.8%), and more held layers by 0.02 eV (0.9%), where the percentages are of those energies' mean size. ", "method": "Plane-wave PAW DFT in our DFT code. rev-vdW-DF2 made the structures and vibrations, from starts that learned potentials proposed, and r²SCAN+rVV10, optB88-vdW and RPBE are single points on those structures. optB88-vdW is close kin to rev-vdW-DF2, so their agreement shows little. RPBE has no dispersion, so it binds large fragments too weakly, to the slab and to each other. A star marks what is adsorbed. Energies are electronic, with no zero-point energy unless they say so. PET-MAD ran with D3 dispersion. The slab is Mo100, with its lowest 50 atoms held, in a cell of 1.75 nm² by 25 Å, with a dipole correction. Its k-mesh is 2×2 shifted for structures and 3×3 for energies, which are extrapolated from a Gaussian smearing of 0.2 eV. Each energy had a search for lower electronic states. rev-vdW-DF2's also tested for a magnet, and the other methods have spin only where it found one. In a bond or a structure the slab's atoms are marked (s) and the layer's (l), and z is from the slab's highest atom under the layer alone. Atoms count as bonded within 1.22 times the sum of their covalent radii plus 0.1 Å, and hollows of different stacking aren't told apart. Wavenumbers are with the slab held still, so by the reduced mass the stretch of a bond to one of its atoms is too low, by up to about half where that atom is much the lighter. The layer is held still too, so the stretch of a heavy atom's bond to one of its light atoms can be several times too low. The layer's copies are spectators, and whatever the equation names is added to them. Every structure has that same count, which stay whole on the slab but are arranged anew, and its energy is taken against the layer alone, as its own search arranged it, which needn't be the lowest way. What is added can squeeze the spectators into the rest of a small cell, which can cost more than on a wide face at this coverage. Only a metal atom that is added, bare or in a complex, may bond to spectators, and not if one of its ligands is their like. Any other bond to one counts as another species, and so as another step. Whether such a layer would form, or last at a process's temperature, isn't tested here. Each reactant and product is at its lowest found, in a cell of its own with the whole layer.", "the_layer_alone_in_rev-vdW-DF2": {"copies_by_their_bonds": {"N to 3 Mo": 5}}, "search": "The learned potential PET-MAD began 18 scans and 40 guesses with the bonds half made, tried tops in 112 further arrangements of the spectators, and refined the lowest. DFT tried 3 of its lowest paths, and a lower one may exist. Moves between sites, of the spectators too, are taken to be faster than the step.", "known_errors": ["Against 15 barriers of small molecules on Ru, Rh, Ir and NiAl, derived from measurements (three are those of functionals that match molecular beams, one of them RPBE), the mean absolute error was 0.41 eV (46% of the mean size) in rev-vdW-DF2, 0.50 (55%) in r²SCAN+rVV10, 0.35 (39%) in optB88-vdW and 0.16 (18%) in RPBE. On average rev-vdW-DF2 put the 7 from the gas 0.56 eV (77%) too low, the 5 splittings on the surface 0.29 eV (31%) too low and the 3 recombinations 0.28 eV (22%) too high. In rev-vdW-DF2, 29 differences between them of over 0.2 eV (0.87 on average) were 58% off, and 86% had the right sign. So rev-vdW-DF2 missed our pass mark (0.2 eV and 25%, with differences under 50% off and 85% right in sign). RPBE met it. Trends between faces are barely tested. No measured case had a halogen, a precursor or a large ligand, or was on Mo or a silicide.", "That check is of clean faces. Among spectators only two values were checked, water's binding among O on Ru and CO's barrier to burning among O on Rh (with 0.44 of a layer, against the measured 0.5), and the mean absolute error was 0.18 eV (20% of the mean size) in rev-vdW-DF2, 0.33 (37%) in r²SCAN+rVV10, 0.18 (21%) in optB88-vdW and 0.27 (30%) in RPBE. These are too few for a pass.", "A lower arrangement may exist. A fragment that is no step's reactant has seldom had such a start.", "Of 161 random states and tops on covered faces, a search twice as long from another seed found one lower by over 0.1 eV for 29 (18%), by 1.12 eV at most, and only a higher one for 25. It found one for 1 of the 2 that had none.", "In 14 random cases with no spin in the narrower cells, VASP's r²SCAN+rVV10 gave the saddles' heights over their two ends within 0.008 eV of this program's on average (1.0% of their mean size), and 0.04 eV at worst."], "outcome": "The top is a saddle that was converged on DFT's forces, with a negative curvature along its mode. DFT relaxations from its two sides gave the structures before and after it. Those could stop at 0.05 eV/Å, so either may be a shelf and no true minimum.", "top_above_the_reactants_eV": {"covered": {"rev-vdW-DF2": 0.43, "r²SCAN+rVV10": 0.47, "optB88-vdW": 0.44, "RPBE": 0.49, "range": "0.06 eV, 13% of their mean size (0.04 eV without RPBE)"}, "clean": {"rev-vdW-DF2": 0.41, "r²SCAN+rVV10": 0.47, "optB88-vdW": 0.39, "RPBE": 0.42}}, "top_above_the_free_molecule_eV": {"covered": {"rev-vdW-DF2": -1.72, "r²SCAN+rVV10": -1.93, "optB88-vdW": -1.68, "RPBE": -0.59, "range": "1.34 eV, 91% of their mean size (0.25 eV without RPBE)", "signs": "agree"}, "clean": {"rev-vdW-DF2": -1.98, "r²SCAN+rVV10": -2.21, "optB88-vdW": -1.94, "RPBE": -1.14}}, "top_above_the_products_eV": {"covered": {"rev-vdW-DF2": 2.15, "r²SCAN+rVV10": 2.34, "optB88-vdW": 2.19, "RPBE": 2.12, "range": "0.22 eV, 10% of their mean size (0.19 eV without RPBE)"}, "clean": {"rev-vdW-DF2": 1.94, "r²SCAN+rVV10": 2.12, "optB88-vdW": 1.93, "RPBE": 1.92}}, "reaction_energy_eV": {"covered": {"rev-vdW-DF2": -1.72, "r²SCAN+rVV10": -1.87, "optB88-vdW": -1.75, "RPBE": -1.64, "range": "0.23 eV, 13% of their mean size (0.15 eV without RPBE)", "signs": "agree"}, "clean": {"rev-vdW-DF2": -1.52, "r²SCAN+rVV10": -1.65, "optB88-vdW": -1.54, "RPBE": -1.5}}, "rise_of_the_top_from_the_clean_face_eV": {"rev-vdW-DF2": 0.26, "r²SCAN+rVV10": 0.28, "optB88-vdW": 0.26, "RPBE": 0.56, "range": "0.30 eV, 88% of their mean size (0.02 eV without RPBE)", "signs": "agree"}, "rates": {"about": "By transition-state theory, at kT/h over the highest in free energy of the top and the two sides, with no tunnelling, diffusion or count of equivalent paths. Where two fragments meet, a constant is per site, and is to be multiplied by both coverages. The adsorbate's atoms vibrate harmonically on a rigid slab, with imaginary modes and those under 50 cm⁻¹ raised to that, which understates the entropy of what is loosely bound. They leave out the layer's own vibrations and the entropy of its arrangements.", "°C": [200, 300, 400], "forward": {"rev-vdW-DF2_zero_point_change_to_the_top_eV": -0.06, "rev-vdW-DF2_prefactor_over_the_top_at_300_°C_per_s": "1.1e+13", "log10_rate_constant_per_s": {"rev-vdW-DF2": [9.0, 9.8, 10.3], "r²SCAN+rVV10": [8.6, 9.5, 10.0], "optB88-vdW": [9.0, 9.7, 10.3], "RPBE": [8.4, 9.3, 9.9], "range": [0.6, 0.5, 0.4], "range_without_RPBE": [0.4, 0.3, 0.3]}}, "backward": {"rev-vdW-DF2_zero_point_change_to_the_top_eV": 0.02, "rev-vdW-DF2_prefactor_over_the_top_at_300_°C_per_s": "5.4e+12", "log10_rate_constant_per_s": {"rev-vdW-DF2": [-10.4, -6.4, -3.5], "r²SCAN+rVV10": [-12.4, -8.0, -4.9], "optB88-vdW": [-10.8, -6.7, -3.8], "RPBE": [-10.1, -6.1, -3.3], "range": [2.3, 1.9, 1.6], "range_without_RPBE": [2.0, 1.6, 1.4]}}, "from_the_gas": {"about": "Of an ideal gas that is trapped at every collision, and then either leaves or takes this step, on 15 sites a nm². It assumes a free way to where the path begins, which may be a ready hole in the layer, so the real chance may be orders of magnitude lower.", "collisions_per_site_and_s_at_10_Pa": [15000.0, 13000.0, 12000.0], "log10_chance_per_collision_if_the_way_in_is_free": {"rev-vdW-DF2": [0.0, 0.0, 0.0], "r²SCAN+rVV10": [0.0, 0.0, 0.0], "optB88-vdW": [0.0, 0.0, 0.0], "RPBE": [0.0, 0.0, -0.2], "range": [0.0, 0.0, 0.2], "range_without_RPBE": [0.0, 0.0, 0.0]}}}, "in_rev-vdW-DF2": {"apart": {"HCHO*": "C to 3 Mo; H to 1 Mo; O to 2 Mo", "CH2*": "C to 3 Mo; H to 1 Mo", "O*": "O to 3 Mo"}, "along_the_path": {"before": {"eV_against_the_top_on_the_structures_mesh": -0.44, "parting_C1–O4_Å": 1.44, "bonded": "C to 3 Mo; H to 1 Mo; O to 2 Mo"}, "top": {"eV_against_the_top_on_the_structures_mesh": 0.0, "parting_C1–O4_Å": 1.89, "bonded": "C to 3 Mo; H to 1 Mo; O to 2 Mo"}, "after": {"eV_against_the_top_on_the_structures_mesh": -2.05, "parting_C1–O4_Å": 2.81, "bonded": "C to 3 Mo; H to 1 Mo; O to 3 Mo"}}, "at_the_top": {"bonds_to_the_slab_Å": {"C1–Mo(s)": [2.21, 2.28, 2.52], "H2–Mo(s)": [2.04], "O4–Mo(s)": [1.97, 2.15]}, "own_bonds_Å": {"C1–H2": 1.14, "C1–H3": 1.1}, "bader_charge_e": -1.29, "bader_charges_e": {"C1": -0.42, "H2": -0.0, "H3": 0.07, "O4": -0.93}, "work_function_eV": {"the_layer_alone": 3.5, "with_it": 3.49}, "wavenumbers_cm-1": "503i 187 276 305 449 518 579 746 907 1414 2534 2993", "to_the_nearest_spectators_Å": ["H3–H(l) 2.23", "H2–H(l) 2.26", "O4–H(l) 2.46"], "structure_Å": "C1 0.00 0.00 1.55; H2 -1.04 -0.37 1.86; H3 0.52 0.08 2.52; O4 -0.67 1.76 1.52; Mo(s) -1.36 -0.75 -0.12; Mo(s) 1.35 -0.69 -0.05; Mo(s) 0.54 1.87 -0.04; Mo(s) -2.22 1.87 0.03; H(l) 2.61 0.83 2.61; H(l) -2.18 -2.02 2.87; H(l) -1.57 3.53 2.97"}}, "notes": ["Some of the clean face's values are from a cell of another width."], "doubts": ["The barrier to getting through the layer from the gas has no estimate here, and may be what limits this step."], "run_times": ["a search for a fragment's layers with the learned potential PET-MAD (226 atoms): 4,236 s on 16 vCPUs (AMD EPYC).", "anneals by molecular dynamics, and relaxations with a learned potential, and not DFT (170 atoms): 142 s on one shared H100.", "relaxations with a learned potential, and not DFT (170 atoms): 2 s on one shared H100.", "rev-vdW-DF2 relaxation of a slab in our DFT code, 4 runs (170 atoms): 277 to 563 s each on 16 vCPUs (AMD EPYC).", "a run of our DFT code that needed more memory, 2 runs (170 to 174 atoms): 297 to 475 s each on 16 vCPUs (AMD EPYC, Intel Xeon).", "rev-vdW-DF2 single point on a slab in our DFT code, with a search for lower electronic states, 2 runs (170 to 174 atoms): 303 to 428 s each on 32 vCPUs (AMD EPYC).", "a search for a fragment's poses with the learned potential PET-MAD (104 atoms): 108 s on 16 vCPUs (AMD EPYC).", "a search for a step's saddles with the learned potential PET-MAD, 2 runs (104 to 174 atoms): 2,443 to 5,487 s each on 16 vCPUs (Intel Xeon).", "a search for a fragment's poses among spectators with the learned potential PET-MAD (174 atoms): 1,393 s on 16 vCPUs (AMD EPYC).", "rev-vdW-DF2 search for a saddle and its ends in our DFT code, with the learned potential PET-MAD choosing the steps (174 atoms): 9,697 s on 16 vCPUs (Intel Xeon).", "r²SCAN+rVV10 single point on a slab in our DFT code, with a search for lower electronic states, 2 runs (170 to 174 atoms): 300 to 345 s each on 16 vCPUs (AMD EPYC).", "optB88-vdW single point on a slab in our DFT code, with a search for lower electronic states, 2 runs (170 to 174 atoms): 108 to 116 s each on 16 vCPUs (AMD EPYC).", "RPBE single point on a slab in our DFT code, with a search for lower electronic states, 2 runs (170 to 174 atoms): 95 to 106 s each on 16 vCPUs (AMD EPYC).", "rev-vdW-DF2 single point on a slab in our DFT code, with a search for lower electronic states (170 atoms): 82 s on 16 vCPUs (AMD EPYC).", "rev-vdW-DF2 force constants of an adsorbate by finite differences in our DFT code (174 atoms): 2,924 s on 16 vCPUs (Intel Xeon)."]}